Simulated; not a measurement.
{"formula": "Cu14AuAl", "space_group": "Amm2", "property": "Mössbauer parameters", "of": {"nucleus": "197Au"}, "method": {"name": "r²SCAN", "program": "dft", "known_error": "Those of linear gold(I) were 11 to 38% too small, and those of square-planar gold(III) up to 1.9 mm/s off, most of all where the measured one is near zero."}, "notes": ["Spin–orbit coupling is left out, which can move the gradients at and beside Au. In our tests it moved some heavy elements' by next to nothing, and Bi's in Bi₂Se₃ by over half.", "The line was fitted to shifts from −1.47 to +2.45 mm/s, so one outside that range may be further off."], "structure": {"cell": {"a": 8.405, "b": 5.141, "c": 8.923}, "sites": [["Cu", "2a", 0, 0, 0], ["Cu", "2a", 0, 0, 0.4988], ["Cu", "4c", 0.2417, 0, 0.6628], ["Cu", "4c", 0.2474, 0, 0.1651], ["Cu", "4d", 0, 0.2484, 0.2485], ["Cu", "4e", 0.5, 0.2496, 0.0824], ["Cu", "8f", 0.2414, 0.2464, 0.417], ["Au", "2b", 0.5, 0, 0.8324], ["Al", "2b", 0.5, 0, 0.3329]], "relaxed_in": "r²SCAN", "starting_structure": "a calculated one from the Alexandria database"}, "values": {"sites": {"Au": {"isomer_shift_mm_per_s": null, "quadrupole_splitting_mm_per_s": -0.77, "Vzz_1e21_V_per_m2": -6.93, "asymmetry": 0.53, "Vzz_axis": "along c"}}}, "ground_state": {"method": "r²SCAN", "program": "dft", "energy_above_hull_meV_per_atom": 21, "magnetic_order": "none"}, "notes_on_the_results": {"notes": ["The parameters are for atoms at rest. Velocities are for the γ ray of 77.3 keV. The splitting has the sign of eQVzz, for the ground level's tabulated quadrupole moment Q of +547 mb (Stone, IAEA, INDC(NDS)-0833, 2021).", "At Au the isomer shift comes out as +3.24 mm/s.", "At Au, a coarser mesh of k-points changes the quadrupole splitting by 0.16 mm/s.", "By Löwdin's projections in the DFT code, Au's d orbitals hold 9.67 electrons, and dxy + dx²−y² − (dxz + dyz)/2 − dz² is −0.02, with z along the axis of Vzz. These counts move charge from anions to cations, so they compare only between sites with like neighbours, and to about 0.03 electron. A positive imbalance makes Vzz more positive, but uneven p orbitals, which aren't counted, often outweigh it.", "The isomer shift is against a source in Pt, from the density at the nucleus by a straight line that is fitted to the measured shifts of 12 sites. It misses those by nearly a fifth of their range, so the shift isn't given as a value."]}, "run_times": {"this_property": ["r²SCAN single point with electric field gradients (16 atoms, 1,080 k-points): 3.6 min on 4 vCPUs (Intel Xeon).", "r²SCAN single point with electric field gradients on a coarser k-mesh as a check (16 atoms, 500 k-points): 96 s on 4 vCPUs (Intel Xeon).", "r²SCAN single point (16 atoms, 1,080 k-points): 60 s on 16 vCPUs (AMD EPYC).", "Together these used 37 vCPU-minutes."]}}